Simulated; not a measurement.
{"formula": "Rb2UO4", "space_group": "I4/mmm", "property": "refractive index and optical absorption", "method": {"name": "r²SCAN with spin–orbit coupling, by independent particles, with the shift that would give HSE06's gap without the coupling, and without excitons, local fields or phonons", "program": "dft", "known_error": "In our tests it missed 15 measured gaps of compounds of Tl, Pb or Bi by 0.4 eV on average, mostly too low, and eight refractive indices were 4% too high."}, "notes": ["Each transition is smeared by 0.1 eV, which limits how well an onset is placed.", "The remaining notes are on the crystal's structure and ground state.", "Where empty 5f levels set the gap, that in r²SCAN can be far narrower than a hybrid functional's, and we haven't tested it against measurement.", "With spin–orbit coupling a gap in r²SCAN is usually too narrow, so it needn't be nearer the real one than the gap without."], "caution": "Some of these results are doubtful; see the notes after them.", "structure": {"cell": {"a": 4.363, "c": 13.939}, "sites": [["Rb", "4e", 0, 0, 0.3468], ["U", "2a", 0, 0, 0], ["O", "4c", 0, 0.5, 0], ["O", "4e", 0, 0, 0.1384]], "relaxed_in": "r²SCAN", "starting_structure": "a calculated one from the Materials Project"}, "values": {"refractive_index_at_long_wavelengths": 1.81, "electronic_permittivity": 3.27, "refractive_index_at_589_nm": 1.85, "birefringence_at_long_wavelengths": 0.017, "birefringence_at_589_nm": 0.001, "abbe_number": 26, "onset_of_direct_absorption_at_1_per_μm_eV": 3.84, "onset_above_band_gap_eV": 0.59, "onset_of_direct_absorption_at_10_per_μm_eV": 4.47, "direct_absorption_at_589_nm_per_μm": 0, "efficiency_of_an_ideal_solar_cell_0.5_μm_thick_by_direct_absorption_percent": 0.3}, "ground_state": {"method": "r²SCAN", "program": "dft", "energy_above_hull_meV_per_atom": 0, "magnetic_order": "none"}, "notes_on_the_results": {"notes": ["Every transition is moved up by 1.76 eV, which without the coupling would make the least direct gap 3.96 eV, as in HSE06. The coupling narrows r²SCAN's least direct gap by 0.36 eV, to 1.84 eV, which the shift makes 3.60 eV. It narrows r²SCAN's band gap by 0.55 eV, and the same change turns the 3.80 eV in HSE06 into 3.25 eV.", "Some polarisation reaches 1 per μm at 3.78 eV, and at 4.26 eV all of them do, a spread of 0.47 eV. By axis, it is first reached at 3.78 eV across c and 4.26 eV along c.", "Up to 11 eV, the mean ε₂, smoothed, has peaks of 2.0 at 5.2 eV, 2.4 at 6.5 eV, 2.4 at 7.8 eV and 3.8 at 9.5 eV.", "Without the coupling, by the same functional and shift, absorption would reach 1 per μm at 4.55 eV, which is 0.75 eV above its band gap of 3.80 eV; the spread between polarisations would be 0.29 eV; the index at 589 nm would be 1.89; the Abbe number would be 27.9; a film's efficiency would be 0.0%.", "With an empty 5f shell, the real absorption can begin far under HSE06's gap. UO₃'s begins about 1 eV under it (Wei et al., Chem. Sci. 16, 6744, 2025), and uranyl salts absorb from 2.5 eV (Skrodzki et al., Sci. Rep. 8, 11629, 2018), though our HSE06 gives UO₂F₂ a gap of 5.0 eV. r²SCAN misplaces the f levels of uranium, so the transitions from or to them are unreliable.", "HSE06's own gap with the coupling is 3.11 eV, where this spectrum takes 3.25.", "The remaining notes are on the crystal's structure and ground state.", "Learned potentials relaxed some other structures of this formula and put them higher, and DFT didn't calculate them, so one may still be lower."]}, "run_times": {"this_property": ["r²SCAN single point (7 atoms, 64 k-points): 4 s on 4 vCPUs (AMD EPYC).", "HSE06 single point with band energies (7 atoms, 64 k-points, bands at 2 k-points): 4.8 min on 16 vCPUs (AMD EPYC).", "r²SCAN+SOC single point with band energies (7 atoms, 64 k-points, with a search for the band edges over many further k-points): 18 s on 16 vCPUs (AMD EPYC).", "r²SCAN+SOC single point with independent-particle optics (7 atoms, 147 k-points, 18,375-point k-mesh for the optics, 78 empty bands): 18 min on 16 vCPUs (AMD EPYC).", "r²SCAN single point with independent-particle optics (7 atoms, 147 k-points, 18,375-point k-mesh for the optics, 39 empty bands): 87 s on 16 vCPUs (AMD EPYC).", "r²SCAN single point with independent-particle optics (7 atoms, 147 k-points, 39 empty bands): 40 s on 4 vCPUs (AMD EPYC).", "Together these used 6.6 vCPU-hours."]}}